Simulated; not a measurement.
{"formula": "Sr2InIrO6", "space_group": "P2_1/c", "property": "band gap and magnetic moments under pressure", "method": {"name": "r²SCAN, from cells of slightly less and more volume with the shape and atoms relaxed, at 0 K", "program": "dft", "known_error": "In our tests of r²SCAN on nine mostly stiff crystals without moments, the gap's dE/d ln V was on average 1.0 eV from the measured one and its dE/dP 7 meV per GPa, though a soft crystal's error per GPa can be many times that, and those tests say nothing of a magnet's slopes."}, "notes": ["The slopes leave out spin–orbit coupling, which can change them.", "The remaining notes are on the crystal's structure and ground state.", "The magnetic orders were compared without spin–orbit coupling, which is strong on Ir, and can change which is lowest.", "r²SCAN can choose the wrong magnetic order, or give one to a crystal that really has none."], "caution": "Some of these results are doubtful; see the notes after them.", "values": {"gap_slope_with_pressure_meV_per_GPa": -7.3, "gap_slope_with_log_volume_eV": 1.16, "least_direct_gap_slope_with_log_volume_eV": 0.9, "log_moment_slope_with_log_volume": 0.2, "hydrostatic_bulk_modulus_GPa": 158}, "structure": {"cell": {"a": 5.687, "b": 5.718, "c": 9.832, "beta": 124.75}, "sites": [["Sr", "4e", 0.2568, 0.033, 0.751], ["In", "2a", 0, 0, 0], ["Ir", "2d", 0.5, 0, 0.5], ["O", "4e", 0.1863, 0.0202, 0.2589], ["O", "4e", 0.2673, 0.702, 0.0343], ["O", "4e", 0.3369, 0.2233, 0.0429]], "relaxed_in": "r²SCAN", "starting_structure": "a calculated one from the Alexandria database"}, "ground_state": {"method": "r²SCAN", "program": "dft", "energy_above_hull_meV_per_atom": 4, "band_gap_eV": 0.25, "band_gap_with_spin_orbit_eV": 0.26, "magnetic_order": "antiferromagnetic"}, "notes_on_the_results": {"notes": ["With 1% less and more volume (steps of 0.01 in ln V), and the shape and atoms relaxed, in the same magnetic order, the pressure changes by +1.62 and −1.54 GPa, which is a bulk modulus of 158 GPa. Each 1% of volume changes a by 0.31%, b by 0.39% and c by 0.30%, and the angles too.", "The r²SCAN gap changes by −11 meV when squeezed and by +12 meV when stretched, so dE/d ln V is 1.16 eV and dE/dP is −7.3 meV per GPa.", "The least direct gap changes by −9 meV when squeezed and by +9 meV when stretched, so its dE/d ln V is 0.90 eV and its dE/dP is −5.7 meV per GPa.", "The integral of the spin density's size, which is 0.20 μB per atom, changes by −0.20% when squeezed and by +0.20% when stretched, so d ln m/d ln V is 0.20.", "A slope of under 1 eV in the volume is within the method's error, so even its sign is unsure.", "The remaining notes are on the crystal's structure and ground state.", "The ground state's band edges weren't searched for again with spin–orbit coupling, so its gap with that may be too wide.", "Without a U, the gap in r²SCAN of a compound with moments on an open d shell can be several times too narrow.", "By the formula's charges, its Ir has four 5d electrons, and in an octahedron spin–orbit coupling usually leaves such an ion with no moment (J = 0). So the real crystal may well have no moments on Ir, and no order of them. In our tests K₂OsBr₆ and Ba₂YIrO₆ kept their moments even with the coupling, though both are really non-magnetic (Warzanowski et al., doi:10.1103/PhysRevB.108.125120, 2023; and Hammerath et al., arXiv:1707.06027, 2017)."]}, "run_times": {"this_property": ["r²SCAN relaxation in a fixed cell, 9 runs (40 atoms, 90 k-points, spin-polarised): from 59 s (1 step) to 3.4 min (6 steps) on 16 vCPUs (AMD EPYC), summing to 20 min.", "r²SCAN single point with band energies, 3 runs (40 atoms, 90 k-points, bands at 157 k-points, spin-polarised): 2.1 to 2.9 min each on 16 vCPUs (AMD EPYC), summing to 7.4 min.", "Together these used 7.3 vCPU-hours."]}}